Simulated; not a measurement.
{"formula": "Zr4Ti2C3S3", "space_group": "C2/c", "property": "electric field gradients and quadrupole couplings", "method": {"name": "r²SCAN", "program": "dft", "known_error": "In our tests on 74 crystals, 83 quadrupole couplings of various elements lay typically 10% from the measured ones, and within 25% four times in five, though small ones can be far off."}, "notes": ["The gradients are for atoms at rest. Vzz is the tensor's principal value of largest size. A coupling is the size of eQVzz/h, for the isotope's tabulated quadrupole moment Q (Stone, IAEA, INDC(NDS)-0833, 2021). A site's number counts its element's sites in the structure's order."], "structure": {"cell": {"a": 10.081, "b": 5.818, "c": 12.377, "beta": 105.71}, "sites": [["Zr", "8f", 0.1174, 0.0828, 0.1023], ["Zr", "8f", 0.2157, 0.083, 0.3977], ["Ti", "8f", 0.0519, 0.4169, 0.9064], ["C", "4c", 0.25, 0.25, 0], ["C", "8f", 0.0803, 0.2591, 0.5], ["S", "4e", 0, 0.9, 0.25], ["S", "8f", 0.1584, 0.4245, 0.2495]], "relaxed_in": "r²SCAN", "starting_structure": "a calculated one from the Open Quantum Materials Database"}, "values": {"sites": {"Zr1": {"Vzz_1e21_V_per_m2": 1.01, "asymmetry": 0.29, "isotope": "91Zr", "quadrupole_coupling_size_MHz": 4.3, "highest_NQR_line_MHz": 1.27}, "Zr2": {"Vzz_1e21_V_per_m2": 1.03, "asymmetry": 0.04, "isotope": "91Zr", "quadrupole_coupling_size_MHz": 4.36, "highest_NQR_line_MHz": 1.31}, "Ti": {"Vzz_1e21_V_per_m2": 1.57, "asymmetry": 0.42, "Vzz_axis": "at 66° to its shortest bond (to C)", "isotope": "49Ti", "quadrupole_coupling_size_MHz": 9.37, "highest_NQR_line_MHz": 1.97}, "C1": {"Vzz_1e21_V_per_m2": 0.61, "asymmetry": 0.45}, "C2": {"Vzz_1e21_V_per_m2": 0.4, "asymmetry": 0.52}, "S1": {"Vzz_1e21_V_per_m2": 2.77, "asymmetry": 0.41, "isotope": "33S", "quadrupole_coupling_size_MHz": 4.65, "highest_NQR_line_MHz": 2.39}, "S2": {"Vzz_1e21_V_per_m2": 2.71, "asymmetry": 0.4, "isotope": "33S", "quadrupole_coupling_size_MHz": 4.55, "highest_NQR_line_MHz": 2.34}}}, "ground_state": {"method": "r²SCAN", "program": "dft", "energy_above_hull_meV_per_atom": 36, "magnetic_order": "none"}, "notes_on_the_results": {"notes": ["At Zr1, Zr2, C1, C2, S1 and S2, a coarser mesh of k-points may change the gradient by up to a quarter, or by 0.04 × 10²¹ V/m² where it is small."]}, "run_times": {"this_property": ["r²SCAN single point with electric field gradients, 2 runs (24 atoms): 15 s (288 k-points) and 28 s (576 k-points) on 16 vCPUs (AMD EPYC)."]}}